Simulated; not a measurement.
{"material": "P6₃/mmc Hf(10-11) on Fm-3m TiC(100)", "family": "joints between two conductors", "design": {"substrate": "TiC", "film": "Hf", "fit": 1}, "method": "One abrupt interface between two stoichiometric slabs in vacuum, at 0 K, with the film strained to the substrate. Indices are on the axes of each space group's standard setting. Each crystal was relaxed beforehand in r²SCAN+rVV10 in VASP. The learned potential PET-MAD ranked its faces and endings, and with D3 chose the arrangement, and but for magnetic metals and some other magnets set the film's thinning and inner displacements and each slab's far face, which DFT holds as they are. r²SCAN+rVV10 in our DFT code (PAW, 480 eV, dipole correction) relaxed up to 6 Å on each side of the interface, and the same atoms of each slab alone, for up to three pairs of endings. The values are those of the pair with the highest work of separation less the cost of its two cuts, which is the potential's less what the bare slabs gain in DFT.", "check_against_measurements": {"summary": "The works were compared with published values for 30 pairs. The 6 pairs of solid elements, whose values rest on estimated surface energies, were 0.27 J/m² off (root mean square), but the 24 of a metal on a carbide, nitride or boride, mostly measured as liquid drops and then raised by 28% (the median by which the solid metals' calculated surface energies exceed their liquids' measured surface tensions), were 1.3 J/m² too high on average, and their differences hardly beat predicting none (1.15 against 1.26 J/m²). The work functions of 41 faces, nearly all of elements, were 0.31 eV off, and 0.11 eV too low on average. Works between other compounds, and the distance, are unchecked. About a fifth of the library was added after this comparison: most of its magnets, ordered alloys and semimetals, every crystal of over 24 atoms, and those with Pr, Nd or a noble gas.", "properties": {"work of separation": {"bar": "missed, with an error in a change of 1.18 J/m², against a bar of 0.45 and 1.44 for predicting no change", "least_change_taken_as_resolved": "1.45 J/m²"}, "contact potential": {"bar": "missed, with an error in a change of 0.41 eV, against a bar of 0.30 and 0.82 for predicting no change", "least_change_taken_as_resolved": "0.45 eV"}}}, "warnings": ["Nothing tests how far the two crystals would react in time, or whether this interface could be grown. Other faces, endings or oxygen contents can give very different values."], "substrate": {"formula": "TiC", "space_group": "Fm-3m", "lattice_lengths_A": [4.326, 4.326, 4.326], "face": "(100)", "cells_in_the_ending": 1, "outer_planes_before_relaxing": "TiC, TiC at 2.2 Å", "on_the_relaxed_bare_face": "each element's outermost atom lies at a depth of 0.0 Å for C and 0.1 Å for Ti", "bare_work_function_eV": 4.62}, "film": {"formula": "Hf", "space_group": "P6_3/mmc", "lattice_lengths_A": [3.183, 3.183, 5.022], "face": "(10-11)", "cells_in_the_ending": 1, "outer_planes_before_relaxing": "Hf, Hf at 0.4 Å, Hf at 2.4 Å, Hf at 2.8 Å", "note": "The lattice lengths are the unstrained crystal's, and the bare levels the strained film's.", "bare_work_function_eV": 3.96}, "fit": "3 cells of Hf(10-11) on 6 of TiC(100), with [2-1-1-3] along [011], in 56.1 Å² and 102 atoms; the film is strained by +4.2% and −1.5% in the plane and −0.9% along its normal", "values": {"work_of_separation_J_per_m2": 3.9, "shortest_distance_across_A": 2.21, "contact_potential_eV": -0.67}, "standard_errors": {}, "definitions": {"work_of_separation_J_per_m2": "The energy to part the interface into two relaxed slabs, with the film still strained.", "shortest_distance_across_A": "The shortest distance between an atom of the substrate and one of the film.", "contact_potential_eV": "The film's work function less the substrate's, on the bare faces that join."}, "search": ["the learned potential PET-MAD, with D3's dispersion, relaxed 32 placings, and has a work of separation of 4.31 J/m² for this one", "TiC ends, before relaxing and in one cell of its face, in TiC, TiC at 2.2 Å", "Hf ends, before relaxing and in one cell of its face, in Hf, Hf at 0.4 Å, Hf at 2.4 Å, Hf at 2.8 Å"], "other_endings": [], "bonding": "shortest distance across 2.21 Å (Hf–C, the film's atom first); contacts within 1.17 times their covalent radii and 0.7 Å of both atoms' shortest: Hf–C 14.2 per nm² at 2.21–2.71 Å, Hf–Ti 7.1 per nm² at 2.78–3.08 Å", "structure": {"cell_A": [[-6.118, 0.0, 0.0], [-3.059, -9.177, 0.0], [0.0, 0.0, 35.84]], "symbols": "Ti C Ti C Ti C Ti C Ti C Ti C Ti C Ti C Ti C Ti C Ti C Ti C Ti C Ti C Ti C Ti C Ti C Ti C Ti C Ti C Ti C Ti C Ti C Ti C Ti C Ti C Ti C Ti C Ti C Ti C Ti C Ti C Ti C Ti C Ti C Ti C Hf Hf Hf Hf Hf Hf Hf Hf Hf Hf Hf Hf Hf Hf Hf Hf Hf Hf Hf Hf Hf Hf Hf Hf Hf Hf Hf Hf Hf Hf", "substrate_atoms": 72, "positions_from_the_learned_potential_A": [[-4.59, -4.59, 6.62], [-6.12, -6.12, 6.52], [-6.12, -6.12, 8.71], [-4.59, -4.59, 8.69], [-4.59, -4.59, 10.86], [-6.12, -6.12, 10.85], [-6.12, -6.12, 13.01], [-4.59, -4.59, 13.03], [-4.59, -4.59, 15.14], [-6.11, -6.11, 15.18], [-6.12, -6.14, 17.21], [-4.59, -4.59, 17.72], [-4.59, -1.53, 6.62], [-6.12, -3.06, 6.52], [-6.12, -3.06, 8.71], [-4.59, -1.53, 8.69], [-4.59, -1.53, 10.86], [-6.12, -3.06, 10.85], [-6.12, -3.05, 13.01], [-4.59, -1.53, 13.02], [-4.6, -1.53, 15.16], [-6.12, -3.07, 15.19], [-6.15, -3.05, 17.23], [-4.6, -1.54, 17.4], [-1.53, -4.59, 6.62], [-3.06, -6.12, 6.52], [-3.06, -6.12, 8.71], [-1.53, -4.59, 8.69], [-1.53, -4.59, 10.86], [-3.06, -6.12, 10.85], [-3.06, -6.12, 13.01], [-7.65, -4.59, 13.03], [-7.64, -4.59, 15.15], [-3.05, -6.11, 15.18], [-3.02, -6.14, 17.2], [-1.53, -4.59, 17.64], [-1.53, -1.53, 6.62], [-3.06, -3.06, 6.52], [-3.06, -3.06, 8.71], [-1.53, -1.53, 8.69], [-1.53, -1.53, 10.86], [-3.06, -3.06, 10.85], [-3.06, -3.05, 13.0], [-1.53, -1.53, 13.01], [-1.53, -1.52, 15.14], [-3.07, -3.07, 15.16], [-3.08, -3.02, 17.18], [-1.54, -1.53, 17.33], [-4.59, -7.65, 6.62], [-6.12, -9.18, 6.52], [-6.12, -9.17, 8.71], [-4.59, -7.65, 8.69], [-4.59, -7.64, 10.86], [-3.06, -0.0, 10.85], [-6.12, -9.17, 13.01], [-4.59, -7.65, 13.01], [-4.58, -7.64, 15.15], [-6.12, -9.18, 15.17], [-6.12, -9.17, 17.21], [-4.57, -7.64, 17.36], [-7.65, -7.65, 6.62], [-3.06, -9.18, 6.52], [-3.06, -9.17, 8.71], [-7.65, -7.65, 8.69], [-7.65, -7.64, 10.86], [-0.0, -0.0, 10.85], [-3.06, -9.17, 13.01], [-7.65, -7.65, 13.02], [-7.64, -7.65, 15.15], [-6.12, -0.0, 15.18], [-6.11, -0.0, 17.23], [-7.64, -7.65, 17.39], [-7.02, -6.19, 29.32], [-4.02, -5.43, 28.94], [-2.64, -7.37, 27.09], [-5.71, -6.61, 26.61], [-3.44, -5.52, 24.64], [-7.49, -7.78, 24.22], [-5.24, -6.65, 22.28], [-2.15, -5.94, 21.94], [-7.45, -7.7, 19.63], [-4.46, -7.42, 19.53], [-4.98, -0.07, 29.32], [-5.04, -8.49, 28.94], [-0.6, -1.25, 27.09], [-3.67, -0.49, 26.61], [-4.45, -8.58, 24.64], [-5.45, -1.66, 24.22], [-3.14, -0.46, 22.09], [-3.14, -9.07, 21.75], [-4.7, -1.8, 19.64], [-1.68, -1.49, 19.49], [-6.0, -3.13, 29.32], [-3.0, -2.37, 28.94], [-1.62, -4.31, 27.09], [-4.69, -3.55, 26.61], [-2.42, -2.46, 24.64], [-6.47, -4.72, 24.22], [-4.23, -3.62, 22.21], [-1.18, -2.91, 21.92], [-6.07, -4.72, 19.78], [-2.97, -4.44, 19.59]], "relaxed_positions_A": [[-4.59, -4.59, 6.62], [-6.12, -6.12, 6.52], [-6.12, -6.12, 8.71], [-4.59, -4.59, 8.69], [-4.59, -4.59, 10.86], [-6.12, -6.12, 10.85], [-6.12, -6.12, 12.99], [-4.59, -4.59, 13.04], [-4.6, -4.58, 15.1], [-6.12, -6.1, 15.2], [-6.13, -6.14, 17.25], [-4.6, -4.59, 17.83], [-4.59, -1.53, 6.62], [-6.12, -3.06, 6.52], [-6.12, -3.06, 8.71], [-4.59, -1.53, 8.69], [-4.59, -1.53, 10.86], [-6.12, -3.06, 10.85], [-6.13, -3.05, 13.0], [-4.59, -1.53, 13.02], [-4.6, -1.53, 15.14], [-6.12, -3.07, 15.21], [-6.17, -3.04, 17.28], [-4.61, -1.53, 17.44], [-1.53, -4.59, 6.62], [-3.06, -6.12, 6.52], [-3.06, -6.12, 8.71], [-1.53, -4.59, 8.69], [-1.53, -4.59, 10.86], [-3.06, -6.12, 10.85], [-3.06, -6.12, 12.99], [-7.65, -4.59, 13.03], [-7.65, -4.58, 15.13], [-3.05, -6.1, 15.2], [-3.03, -6.14, 17.24], [-1.54, -4.59, 17.65], [-1.53, -1.53, 6.62], [-3.06, -3.06, 6.52], [-3.06, -3.06, 8.71], [-1.53, -1.53, 8.69], [-1.53, -1.53, 10.86], [-3.06, -3.06, 10.85], [-3.06, -3.05, 12.99], [-1.53, -1.53, 13.02], [-1.53, -1.52, 15.14], [-3.07, -3.07, 15.18], [-3.08, -3.01, 17.22], [-1.54, -1.53, 17.36], [-4.59, -7.65, 6.62], [-6.12, -9.18, 6.52], [-6.12, -9.17, 8.71], [-4.59, -7.65, 8.69], [-4.59, -7.64, 10.86], [-3.06, -0.0, 10.85], [-6.12, -9.18, 13.01], [-4.59, -7.64, 13.02], [-4.58, -7.64, 15.15], [-6.13, -9.17, 15.18], [-6.12, -9.16, 17.23], [-4.57, -7.64, 17.37], [-7.65, -7.65, 6.62], [-3.06, -9.18, 6.52], [-3.06, -9.17, 8.71], [-7.65, -7.65, 8.69], [-7.65, -7.64, 10.86], [-0.0, -0.0, 10.85], [-3.06, -9.17, 13.01], [-7.65, -7.64, 13.02], [-7.64, -7.65, 15.14], [-6.12, 0.0, 15.19], [-6.11, -0.0, 17.25], [-7.64, -7.64, 17.41], [-7.01, -6.27, 29.38], [-4.01, -5.51, 29.0], [-2.63, -7.45, 27.15], [-5.7, -6.69, 26.67], [-3.42, -5.6, 24.7], [-7.48, -7.86, 24.28], [-5.23, -6.76, 22.33], [-2.15, -5.99, 21.96], [-7.37, -7.79, 19.67], [-4.39, -7.37, 19.56], [-4.97, -0.16, 29.38], [-5.03, -8.57, 29.0], [-0.59, -1.33, 27.15], [-3.66, -0.57, 26.67], [-4.44, -8.66, 24.7], [-5.44, -1.75, 24.28], [-3.16, -0.59, 22.22], [-3.14, -9.12, 21.84], [-4.73, -1.84, 19.7], [-1.78, -1.37, 19.55], [-5.99, -3.22, 29.38], [-2.99, -2.45, 29.0], [-1.61, -4.39, 27.15], [-4.68, -3.63, 26.67], [-2.4, -2.54, 24.7], [-6.46, -4.81, 24.28], [-4.2, -3.7, 22.29], [-1.13, -2.95, 21.95], [-6.04, -4.8, 19.81], [-2.91, -4.37, 19.64]], "largest_force_eV_per_A": 0.061}, "run_times": ["structure search with the learned potential PET-MAD and D3 (102 atoms): 110 s on 16 vCPUs (AMD EPYC).", "r²SCAN+rVV10 relaxation of a slab in our DFT code, 3 runs (30 to 102 atoms): 39 to 264 s each on 16 vCPUs (AMD EPYC).", "r²SCAN+rVV10 single point of a slab in our DFT code, 3 runs (30 to 102 atoms): 46 to 231 s each on 16 vCPUs (AMD EPYC)."]}